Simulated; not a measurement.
{"formula": "EuBN2", "space_group": "R-3c", "property": "Bader charges", "method": {"name": "r²SCAN, with Bader's analysis of the density", "program": "our DFT code", "known_error": "In our tests on over 100 crystals, our DFT code's and VASP's mean charges of an element differed by 0.01 e in the median, and by about 0.3 e at most, in perchlorates, where our DFT code's match a calculation with all the electrons."}, "notes": ["Sites are numbered by element in the order of the structure's list, and are given only where an element's atoms differ by 0.05 e or more.", "A Bader charge is not an oxidation state: in a salt it's usually smaller, and in an alloy it also counts how the atoms share the space.", "Our own script averages the atoms' charges, and gives any maximum of the density on a bond between two like atoms of a non-metal or metalloid to those atoms.", "Electrons between the atoms, as in an electride, count as an atom's unless the density has a maximum there.", "The remaining notes are on the crystal's structure and ground state.", "r²SCAN can make the volume of a compound of divalent Eu 5% too small. It also binds trivalent Eu too weakly, by about 0.6 eV for each Eu atom beyond its usual error, in our test against measurement.", "r²SCAN can choose the wrong magnetic order in a metal."], "caution": "The crystal's structure or ground state is in some doubt; see the notes after the results.", "values": {"mean_charges_e": {"Eu": 1.81, "B": 2.23, "N": -2.02}, "charges_of_unlike_sites_e": {"N1": -1.92, "N2": -2.11}, "mean_basin_volumes_Å3": {"Eu": 15.6, "B": 2.1, "N": 14.9}}, "structure": {"cell": {"a": 11.944, "c": 6.933}, "sites": [["Eu", "18e", 0.4499, 0, 0.25], ["B", "18e", 0.1214, 0, 0.25], ["N", "18e", 0.2435, 0, 0.25], ["N", "18e", 0.8762, 0, 0.25]], "relaxed_in": "r²SCAN", "starting_structure": "a measured one from the Crystallography Open Database"}, "ground_state": {"method": "r²SCAN", "program": "our DFT code", "energy_above_hull_meV_per_atom": 0, "magnetic_order": "ferromagnetic"}, "notes_on_the_results": {"notes": ["The remaining notes are on the crystal's structure and ground state.", "Learned potentials relaxed some other structures of this formula and put them higher, and DFT didn't calculate them, so one may still be lower.", "Its Eu has a moment of about 6 μB, which marks it as trivalent, or nearly so. The real trivalent ion has no moment in its ground state, since its orbital moment, which is left out here, cancels its spin. r²SCAN also puts its one empty majority-spin 4f level at or just above the Fermi level, which closes any real gap or makes it far too narrow.", "r²SCAN puts europium's filled 4f states too high, which often closes a gap, and then makes its magnetic order unreliable. In that functional the crystal's electrons nearly fill whole bands, so the real one may well be a semiconductor."]}, "run_times": {"this_property": ["Our DFT code, r²SCAN single point with Bader charges (24 atoms, 7×7×7 k-mesh, spin-polarised): 49 s on 16 vCPUs (AMD EPYC)."]}}